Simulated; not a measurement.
{"formula": "Ti5Mn", "space_group": "P4/mmm", "property": "plasma frequency and Fermi velocity", "method": {"name": "r²SCAN", "program": "The DFT code and BoltzTraP2 26.3.1", "known_error": "In our tests on 28 metals, its plasma frequencies missed the measured ones by 13% in the median and were mostly too high, most of all in the magnets Fe and FeSn, at 1.7 and 2.6 times the measured."}, "notes": ["BoltzTraP2 interpolated the bands from 684 irreducible k-points. The sums over the Fermi surface are at 300 K, without spin–orbit coupling. The plasma frequency is Drude's, unscreened. All electrons are taken to have one mean free path λ, which isn't calculated. Correlations that make electrons heavier are left out.", "These are the figures of the magnetic order that is given, and can change much with that order.", "The remaining notes are on the crystal's structure and ground state.", "r²SCAN can give a metal moments that are too large, or that the real one lacks, and can choose the wrong order."], "values": {"plasma_frequency_eV": 2.96, "rms_fermi_velocity_1e5_m_per_s": 2.37, "resistivity_times_mean_free_path_1e-16_ohm_m2": 14.4, "lowest_plasma_frequency_eV": 2.22, "highest_plasma_frequency_eV": 3.26, "resistivity_times_mean_free_path_along_best_axis_1e-16_ohm_m2": 11.7, "resistivity_times_mean_free_path_along_worst_axis_1e-16_ohm_m2": 27.1}, "structure": {"cell": {"a": 3.001, "c": 10.712}, "sites": [["Ti", "1a", 0, 0, 0], ["Ti", "2g", 0, 0, 0.3678], ["Ti", "2h", 0.5, 0.5, 0.1805], ["Mn", "1d", 0.5, 0.5, 0.5]], "relaxed_in": "r²SCAN", "starting_structure": "a calculated one from the Alexandria database"}, "ground_state": {"method": "r²SCAN", "program": "dft", "energy_above_hull_meV_per_atom": 62, "magnetic_order": "antiferromagnetic"}, "notes_on_the_results": {"notes": ["The plasma frequency is 3.26 eV in the ab plane and 2.22 along c, with a root mean square of 2.96. On their own k-mesh, these sums have 0.95 states per eV and atom at the Fermi level.", "The resistivity times λ is 11.7 × 10⁻¹⁶ Ω m² in the ab plane and 27.1 along c, with a harmonic mean of 14.4."]}, "run_times": {"this_property": ["r²SCAN single point with band energies, 8 runs (12 atoms, 576 k-points, spin-polarised): from 16 s (bands at 60 k-points) to 62 s (bands at 320 k-points) on 16 vCPUs (AMD EPYC), summing to 5.0 min.", "BoltzTraP2, band interpolation and Boltzmann transport, 4 runs (12 atoms, 28 bands): from 7 s (60 irreducible k-points) to 15 s (684 irreducible k-points) on 4 vCPUs (AMD EPYC), summing to 39 s.", "Together these used 83 vCPU-minutes."]}}